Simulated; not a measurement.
{"formula": "Rb4Mg3Cl10", "space_group": "I4/mmm", "property": "relaxed structure and formation energy", "method": {"name": "r²SCAN+rVV10", "program": "dft"}, "notes": ["A learned potential took the relaxation's first steps, and DFT finished it. No distortion of lower symmetry was looked for, except any that an order of spins or orbitals brings, so the crystal may be unstable against one.", "The hull is built from a list of measured and predicted phases of these elements, in the same method. Most of those were relaxed by a learned potential and then loosely by DFT, which in a few left the potential's cell as it was.", "A label such as Rb1 counts that element's sites, in the structure's order.", "The formation energy is relative to bcc Rb, hcp Mg and Cl₂ molecules.", "Our list of phases has no other structure of this formula, so none was compared.", "The gap of a halide in r²SCAN+rVV10 is typically 25 to 35% too narrow, by our tests."], "structure": {"cell": {"a": 4.967, "c": 35.889}, "sites": [["Rb", "4e", 0, 0, 0.2989], ["Rb", "4e", 0, 0, 0.4317], ["Mg", "2a", 0, 0, 0], ["Mg", "4e", 0, 0, 0.1399], ["Cl", "4c", 0, 0.5, 0], ["Cl", "4e", 0, 0, 0.0694], ["Cl", "4e", 0, 0, 0.2086], ["Cl", "8g", 0, 0.5, 0.1374]], "relaxed_in": "r²SCAN+rVV10", "before_relaxation": {"source": "a calculated one from the Alexandria database", "space_group": "I4/mmm", "cell": {"a": 5.068, "c": 36.538}, "sites": [["Rb", "4e", 0, 0, 0.2989], ["Rb", "4e", 0, 0, 0.4316], ["Mg", "2a", 0, 0, 0], ["Mg", "4e", 0, 0, 0.1397], ["Cl", "4c", 0, 0.5, 0], ["Cl", "4e", 0, 0, 0.0691], ["Cl", "4e", 0, 0, 0.2076], ["Cl", "8g", 0, 0.5, 0.1373]]}}, "values": {"formation_energy_eV_per_atom": -2.309, "energy_above_hull_meV_per_atom": 0, "cohesive_energy_eV_per_atom": 3.6, "band_gap_eV": 5.39, "gap_is_direct": false, "least_direct_gap_eV": 5.78, "density_g_per_cm3": 2.89, "volume_Å3_per_atom": 26.04, "magnetic_order": "none", "dimensions_of_bonding": 3, "is_polar": false, "nearest_neighbours_Å": {"Mg–Cl": 2.47, "Rb–Cl": 3.24}, "neighbours": {"Rb1": "9 Cl (1 at 3.24, 4 at 3.37 and 4 at 3.52 Å)", "Rb2": "12 Cl (4 at 3.49 and 8 at 3.51 Å) [RbCl₁₂ cuboctahedron]", "Mg1 and Mg2": "6 Cl at 2.47 to 2.53 Å [MgCl₆ octahedron]", "Cl1, Cl2 and Cl4": "2 Mg at 2.48 to 2.53 Å (176 to 180° apart) and 4 Rb at 3.37 to 3.51 Å", "Cl3": "1 Mg at 2.47 Å and 5 Rb (1 at 3.24 and 4 at 3.52 Å)"}, "lowest_mixture_of_other_formulas": [{"formula": "Rb3Mg2Cl7", "space_group": "I4/mmm", "share_of_atoms": 0.706, "formation_energy_eV_per_atom": -2.31, "structure_is_from": "Alexandria"}, {"formula": "RbMgCl3", "space_group": "P6_3/mmc", "share_of_atoms": 0.294, "formation_energy_eV_per_atom": -2.307, "structure_is_from": "the Materials Project"}], "energy_above_that_mixture_meV_per_atom": 0}, "notes_on_the_results": {"notes": ["Through its 6 Cl, Mg1 shares corners with 6 Mg (Mg–Cl–Mg 180°). Through its 6 Cl, Mg2 shares corners with 5 Mg (Mg–Cl–Mg 176 to 180°). That count leaves out Rb.", "The relaxed crystal is itself among the listed phases, one from Alexandria.", "No moments survive from a start with parallel spins.", "The band gap is indirect, from the zone-boundary point k = (0.5, 0.5, 0) to Γ. The least direct gap lies at Γ. Here k is in the reciprocal axes of the conventional cell."], "on_the_method": {"known_error": "On compounds with a large volume per atom in our tests, it missed measured formation enthalpies by 0.06 eV per atom and volumes by 1.7% on average. Its competing phases and elements may have used any of our builds. Put on one zero, their energies agreed within 0.13 meV per atom in nine of ten, but about one magnetic run in fifty ended in another state."}}, "run_times": {"relaxation_and_ground_state": ["The learned potential PET-MAD, first guess at the structure, which DFT may not use (17 atoms): 8 s on 4 vCPUs (AMD EPYC).", "r²SCAN+rVV10 single point (17 atoms, 25 k-points, spin-polarised): 3 s on one H100 GPU.", "r²SCAN+rVV10 single point (17 atoms, 128 k-points): 29 s on 4 vCPUs (Intel Xeon Platinum 8259CL).", "r²SCAN+rVV10 relaxation (17 atoms, 25 k-points, 5 steps): 21 s on 4 vCPUs (Intel Xeon Platinum 8488C).", "r²SCAN+rVV10 single point with band energies, 2 runs (17 atoms, 25 k-points): 15 s (bands at 31 k-points) and 15 s (bands at 11 k-points) on 4 vCPUs (Intel Xeon 6975P-C).", "Together these used 5.9 vCPU-minutes and 3 s of an H100."]}}